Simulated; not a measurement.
{"formula": "Li2In2GeSe6", "space_group": "Cc", "property": "refractive index and optical absorption", "method": {"name": "r²SCAN+rVV10 by independent particles, moved to HSE06's gap, without excitons, local fields, phonons or spin–orbit coupling", "program": "dft", "known_error": "In our tests on 54 crystals with direct gaps over 1.2 eV, it missed the refractive index measured below the gap by 3% on average, while Abbe numbers were about a quarter too high, and absorption near the edge was often only half the measured."}, "notes": ["The onsets share the error of HSE06's gap. In our tests on 150 semiconductors to which it gave 1 to 4 eV, HSE06 missed the measured gap by 0.3 eV on average, and was up to about 1 eV too narrow in ionic ones.", "The remaining notes are on the crystal's structure and ground state.", "The gap in r²SCAN+rVV10 is typically 20 to 30% too narrow, by our tests."], "caution": "Some of these results are doubtful; see the notes after them.", "values": {"refractive_index_at_long_wavelengths": 2.45, "electronic_permittivity": 6.01, "refractive_index_at_589_nm": 2.64, "refractive_index_at_589_nm_by_polarisation": {"along b": 2.59, "at 16° from a": 2.65, "at 36° from c": 2.68}, "birefringence_at_long_wavelengths": 0.061, "birefringence_at_589_nm": 0.084, "abbe_number": null, "onset_of_direct_absorption_at_1_per_μm_eV": 2.73, "onset_above_band_gap_eV": 0.58, "onset_of_direct_absorption_at_10_per_μm_eV": 3.34, "direct_absorption_at_589_nm_per_μm": 0, "efficiency_of_an_ideal_solar_cell_0.5_μm_thick_by_direct_absorption_percent": 7.8}, "structure": {"cell": {"a": 12.762, "b": 7.449, "c": 12.694, "beta": 110.04}, "sites": [["Li", "4a", 0, 0.1005, 0], ["Li", "4a", 0.211, 0.2947, 0.6676], ["In", "4a", 0.0234, 0.4068, 0.3142], ["In", "4a", 0.3458, 0.0702, 0.0102], ["Ge", "4a", 0.275, 0.2336, 0.2517], ["Se", "4a", 0.0182, 0.2549, 0.4971], ["Se", "4a", 0.1965, 0.2623, 0.0577], ["Se", "4a", 0.2031, 0.9775, 0.3061], ["Se", "4a", 0.2299, 0.4859, 0.3371], ["Se", "4a", 0.3972, 0.2301, 0.6235], ["Se", "4a", 0.4684, 0.2491, 0.3031]], "relaxed_in": "r²SCAN+rVV10", "starting_structure": "a measured one from the Crystallography Open Database"}, "measured": ["The measured optical gap is 2.3 eV, at an unstated temperature, taken here to be of the form with space group Cc (quoted by Zhou et al., Inorganic Chemistry Frontiers, 2022).", "A measured optical gap includes the effect of vibrations, which usually narrow it, by as much as 1 eV in the widest gaps. The exciton's binding lowers it too, and only some calculations include that. It can lie above a calculated one where the gap is indirect or forbidden, or where it is read from a Tauc plot, which depends on the kind of transition that is assumed."], "ground_state": {"method": "r²SCAN+rVV10", "program": "dft", "energy_above_hull_meV_per_atom": 5, "magnetic_order": "none"}, "notes_on_the_results": {"notes": ["Every transition is moved up by 0.53 eV, which makes the least direct gap 2.16 eV, as in HSE06. That is also its band gap.", "The transition across r²SCAN+rVV10's least direct gap, at Γ, is weak: its Kane energy 2|p|²/m is 0.07 eV, as a mean over polarisations. The first transition at that point whose mean Kane energy is 1 eV or more lies 0.50 eV higher.", "Direct absorption that is under 1 per μm, but can still matter in a thick piece, begins at the least direct gap of 2.16 eV.", "Some polarisation reaches 1 per μm at 2.67 eV, and at 2.80 eV all of them do, a spread of 0.13 eV. The first polarisation lies at 29° from c and the last along b, 90° apart.", "Up to 9 eV, the mean ε₂, smoothed by 0.1 eV, has a peak of 8.4 at 6.9 eV.", "The mean index rises by 0.1864 from 656 to 486 nm, for an Abbe number of 8.8, which doesn't count, since the crystal absorbs at or near those wavelengths.", "Sunlight (AM1.5G) offers 11.4 mA/cm² above the band gap of 2.16 eV, of which a film 500 nm thick on a mirror, with no reflection at its front, absorbs 4.6. With only the radiative loss of a perfect absorber with that gap, a film's efficiency would be 7.8%.", "Spin–orbit coupling, which is left out, narrows the band gap by 0.05 eV, and may move the onsets by as much."]}, "run_times": {"this_property": ["HSE06 single point with band energies (22 atoms, 18 k-points, bands at 4 k-points): 54 s on 32 vCPUs (Intel Xeon).", "r²SCAN+rVV10 single point with independent-particle optics, 2 runs (22 atoms, 32 k-points): 42 s (1 k-point for the optics, 39 empty bands) and 24 min (103 empty bands, k·p interpolation between the k-points) on 16 vCPUs (Intel Xeon).", "Together these used 7.1 vCPU-hours."]}}